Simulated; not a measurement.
{"formula": "BaLaO2I", "space_group": "P2_1/m", "property": "relaxed structure and formation energy", "method": {"name": "r²SCAN+rVV10", "program": "dft"}, "notes": ["A learned potential took the relaxation's first steps, and DFT finished it. No distortion of lower symmetry was looked for, except any that an order of spins or orbitals brings, so the crystal may be unstable against one.", "The values with spin–orbit coupling rest on a further run, with no atom moved. All the others leave it out.", "The hull is built from a list of measured and predicted phases of these elements, in the same method. Most of those were relaxed by a learned potential and then loosely by DFT, which in a few left the potential's cell as it was.", "A label such as O1 counts that element's sites, in the structure's order.", "Our list of phases has no other structure of this formula, so none was compared.", "The gap in r²SCAN+rVV10 is typically 20 to 30% too narrow, by our tests."], "structure": {"cell": {"a": 7.596, "b": 4.4, "c": 8.581, "beta": 106.55}, "sites": [["Ba", "2e", 0.1713, 0.25, 0.4231], ["La", "2e", 0.1427, 0.25, 0.9078], ["O", "2e", 0.9801, 0.25, 0.1028], ["O", "2e", 0.9992, 0.25, 0.644], ["I", "2e", 0.5486, 0.25, 0.2387]], "relaxed_in": "r²SCAN+rVV10", "before_relaxation": {"source": "a calculated one from the Alexandria database", "space_group": "P2_1/m", "cell": {"a": 7.768, "b": 4.462, "c": 8.674, "beta": 106.53}, "sites": [["Ba", "2e", 0.1708, 0.25, 0.4237], ["La", "2e", 0.1377, 0.25, 0.9078], ["O", "2e", 0.9784, 0.25, 0.1004], ["O", "2e", 0.9996, 0.25, 0.6464], ["I", "2e", 0.5436, 0.25, 0.2385]]}}, "values": {"formation_energy_eV_per_atom": -3.083, "energy_above_hull_meV_per_atom": 39, "cohesive_energy_eV_per_atom": 5.8, "band_gap_eV": 4.03, "gap_is_direct": false, "least_direct_gap_eV": 4.27, "density_g_per_cm3": 5.26, "volume_Å3_per_atom": 27.49, "magnetic_order": "none", "formation_energy_with_spin_orbit_eV_per_atom": -3.079, "band_gap_with_spin_orbit_eV": 4.02, "least_direct_gap_with_spin_orbit_eV": 4.2, "dimensions_of_bonding": 3, "is_polar": false, "nearest_neighbours_Å": {"La–O": 2.22, "Ba–O": 2.53, "La–I": 3.55}, "neighbours": {"Ba": "4 O (2 at 2.53, 1 at 2.59 and 1 at 2.72 Å) and 3 I (1 at 3.65 and 2 at 3.78 Å)", "La": "4 O (1 at 2.22, 1 at 2.35 and 2 at 2.38 Å) and 3 I (1 at 3.55 and 2 at 3.69 Å)", "O1": "3 La (1 at 2.35 and 2 at 2.38 Å) and 1 Ba at 2.72 Å", "O2": "1 La at 2.22 Å and 3 Ba (2 at 2.53 and 1 at 2.59 Å)", "I": "3 La (1 at 3.55 and 2 at 3.69 Å) and 3 Ba (1 at 3.65 and 2 at 3.78 Å)"}, "shortest_distances_of_other_pairs_Å": {"La–La": 3.74, "Ba–La": 3.84, "Ba–Ba": 3.91}, "lowest_mixture_of_other_formulas": [{"formula": "La2O3", "space_group": "P-3m1", "share_of_atoms": 0.5, "formation_energy_eV_per_atom": -3.738, "structure_is_from": "the Materials Project"}, {"formula": "Ba2OI2", "space_group": "Ibam", "share_of_atoms": 0.5, "formation_energy_eV_per_atom": -2.505, "structure_is_from": "the Materials Project"}], "energy_above_that_mixture_meV_per_atom": 39}, "notes_on_the_results": {"notes": ["Through its 4 O and 3 I, Ba shares a face with 1 La, edges with 6 Ba and 3 La, and corners with 6 La. Through its 4 O and 3 I, La shares a face with 1 Ba, edges with 3 Ba and 6 La, and corners with 6 Ba.", "The formation energy is relative to bcc Ba, double hcp La, O₂ molecules and solid I₂.", "No moments survive from a start with parallel spins.", "The band gap is indirect, from a point near k = (0.01, 0.33, 0.47) to Γ. The least direct gap lies at a point near k = (0.45, 0.42, 0.16). Here k is in the reciprocal axes of the conventional cell."], "on_the_method": {"known_error": "On compounds with a large volume per atom in our tests, it missed measured formation enthalpies by 0.06 eV per atom and volumes by 1.7% on average. Its competing phases and elements may have used any of our builds. Put on one zero, their energies agreed within 0.13 meV per atom in nine of ten, but about one magnetic run in fifty ended in another state."}}, "run_times": {"relaxation_and_ground_state": ["The learned potential PET-MAD, first guess at the structure, which DFT may not use (10 atoms): 8 s on 4 vCPUs (AMD EPYC).", "r²SCAN+rVV10 single point, 2 runs (10 atoms): 7 s (36 k-points, spin-polarised) and 10 s (24 k-points) on 4 vCPUs.", "r²SCAN+rVV10 single point (10 atoms, 140 k-points): 17 s on 16 vCPUs (Intel Xeon).", "r²SCAN+rVV10 relaxation (10 atoms, 36 k-points, 5 steps): 6 s on 16 vCPUs (AMD EPYC).", "r²SCAN+rVV10 single point with band energies, 2 runs (10 atoms, 36 k-points): 7 s (bands at 51 k-points) and 9 s (bands at 97 k-points) on 16 vCPUs (Intel Xeon).", "r²SCAN+rVV10 single point with band energies, 2 runs (10 atoms, 36 k-points): 10 s (bands at 15 k-points) and 20 s (bands at 30 k-points) on 4 vCPUs.", "r²SCAN+rVV10+SOC single point with band energies (10 atoms, 24 k-points, bands at 15 k-points): 11 s on 16 vCPUs (Intel Xeon).", "Together these used 17 vCPU-minutes."]}}